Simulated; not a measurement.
{"series": "Permittivity and gap: perovskite SrTiO₃ with 2 La for Sr in 8 formula units, made neutral, with its cations in a quasi-random order, stress-free", "what_changes": "what makes it neutral", "about": "These values are gathered from the members' own records, and the series may have further members that aren't given here. A pair of members is compared in the methods that have both. The methods disagree on it if two put it in opposite orders, each by more than any stated margin, and it's otherwise too close to tell if one is within that margin. Signs are counted likewise. A percentage is null where the mean size is within the margin. Agreement between methods doesn't show that they're right.", "quantities": [{"quantity": "1000 over the mean static permittivity"}, {"quantity": "the permittivity between fields of ±1 MV/cm along the most polarisable axis", "methods_and_checks": ["DFT in VASP at 0 K, in small ordered cells, from structures that the learned potential PET-MAD proposed. Each functional has its own relaxations. Of the checks against measurements that bear on such cells, r²SCAN+rVV10 passed none and missed 1, as the members' records say. A doped cell is one arrangement in one shape of cell, either of which can decide the sign of a change."], "agreement": {"margin": 5.3, "all methods": {"on_each_pair's_order": {"agree": 3, "disagree": 0}}}}, {"quantity": "the gap, in eV", "methods_and_checks": ["DFT in VASP at 0 K, in small ordered cells, from structures that the learned potential PET-MAD proposed. Each functional has its own relaxations, but for the hybrids and any G₀W₀, which are on the r²SCAN+rVV10 structures. Of the checks against measurements that bear on such cells, HSE06 passed 1 and missed none, as the members' records say. A doped cell is one arrangement in one shape of cell, either of which can decide the sign of a change."], "agreement": {"margin": 0.02, "all methods": {"on_each_pair's_order": {"agree": 3, "disagree": 0}}}}]}